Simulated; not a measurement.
{"formula": "Sr2Cu4AgSb3", "space_group": "P-4m2", "property": "Bader charges", "method": {"name": "r²SCAN, with Bader's analysis of the density", "program": "our DFT code", "known_error": "In our tests on over 100 crystals, our DFT code's and VASP's mean charges of an element differed by 0.01 e in the median, and by about 0.3 e at most, in perchlorates, where our DFT code's match a calculation with all the electrons."}, "notes": ["Sites are numbered by element in the order of the structure's list, and are given only where an element's atoms differ by 0.05 e or more.", "A Bader charge is not an oxidation state: in a salt it's usually smaller, and in an alloy it also counts how the atoms share the space.", "Our own script averages the atoms' charges, and gives any maximum of the density on a bond between two like atoms of a non-metal or metalloid to those atoms.", "Electrons between the atoms, as in an electride, count as an atom's unless the density has a maximum there.", "The values leave out spin–orbit coupling."], "structure": {"cell": {"a": 4.488, "c": 10.702}, "sites": [["Sr", "2g", 0, 0.5, 0.2453], ["Cu", "1a", 0, 0, 0], ["Cu", "1b", 0.5, 0.5, 0], ["Cu", "2g", 0, 0.5, 0.6274], ["Ag", "1c", 0.5, 0.5, 0.5], ["Sb", "1d", 0, 0, 0.5], ["Sb", "2g", 0, 0.5, 0.8668]], "relaxed_in": "r²SCAN", "starting_structure": "a calculated one from the Alexandria database"}, "values": {"mean_charges_e": {"Sr": 1.41, "Cu": -0.13, "Ag": -0.27, "Sb": -0.68}, "charges_of_unlike_sites_e": {"Cu1": -0.07, "Cu2": -0.06, "Cu3": -0.2, "Sb1": -0.51, "Sb2": -0.76}, "mean_basin_volumes_Å3": {"Sr": 19.2, "Cu": 16.6, "Ag": 21.9, "Sb": 29.7}}, "ground_state": {"method": "r²SCAN", "program": "our DFT code", "energy_above_hull_meV_per_atom": 48, "magnetic_order": "none"}, "run_times": {"this_property": ["Our DFT code, r²SCAN single point with Bader charges (10 atoms, 384 k-points): 51 s on 4 vCPUs (AMD EPYC)."]}}